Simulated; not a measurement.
{"formula": "Co3Sn2S2", "space_group": "R-3m", "property": "sound speeds, the Debye temperature, and rough estimates of the thermal conductivity", "method": {"name": "Christoffel's equation for sound, starting from the crystal as relaxed in BLYP", "program": "dft", "run_in": "BLYP", "by_quantity": ["Debye temperature, longitudinal speed of sound, transverse speed of sound: BLYP, from the elastic constants"], "in_general": "The elastic constants, from strained cells in the ground state's own method, give the speeds and the Debye temperature. Cahill's model gives the conductivity of a glass, and Slack's formula a rough one for the crystal, with no scattering calculated and the anharmonicity guessed from Poisson's ratio. In our test on 51 measured crystals, with r²SCAN's elastic constants, Slack's was typically off by a factor of 2.6, either way. The ground state's own program gives the stresses. Our own scripts fit the elastic constants to them, and apply the published formulas.", "caveats": ["The ground state's runs didn't search the filling of the open d or f shell, so a state of lower energy, perhaps with a gap, may have been missed."]}, "structure": {"cell": {"a": 5.559, "c": 13.415}, "sites": [["Co", "9d", 0.5, 0, 0.5], ["Sn", "3a", 0, 0, 0], ["Sn", "3b", 0, 0, 0.5], ["S", "6c", 0, 0, 0.2775]], "relaxed_in": "BLYP", "starting_structure": "a measured one from the Crystallography Open Database"}, "values": {"longitudinal_sound_speed_of_a_polycrystal_in_km/s": 4.4, "shear_sound_speed_of_a_polycrystal_in_km/s": 2.43, "Debye_mean_of_the_sound_speeds_in_km/s": 2.69, "highest_sound_speed_in_any_direction_in_km/s": 4.67, "lowest_sound_speed_in_any_direction_in_km/s": 2.03, "acoustic_impedance_of_a_polycrystal_in_MRayl": 29.2, "Debye_temperature_from_the_elastic_constants_in_K": 311, "least_lattice_thermal_conductivity_at_300_K_by_Cahill's_model_in_W/(m_K)": 0.72, "lattice_thermal_conductivity_at_300_K_by_Slack's_formula_in_W/(m_K)": null}, "notes_on_the_results": {"notes": ["Sound, from the elastic constants by the DFT code's BLYP: in a polycrystal 4.40 km/s lengthwise and 2.43 in shear, from a bulk modulus of 76.4 GPa, a shear modulus of 39.3 GPa and a density of 6.64 g/cm³. Its acoustic impedance is 29.2 MRayl.", "The three waves' speeds in km/s are 4.26, 2.78 and 2.03 along a; 4.62, 2.72 and 2.72 along c. Over all directions they range from 2.03 to 4.67.", "Debye temperature: 311 K, from a mean speed of 2.69 km/s, which is over the single crystal's directions and weights the slowest waves most.", "Cahill's model gives 0.72 W/(m K) at 300 K for the conductivity that its lattice would have as a glass, which is roughly the least that it could have.", "In BLYP it is a metal, whose electrons carry and scatter heat, so Slack's estimate is left out."]}, "run_times": {"this_calculation": ["BLYP relaxation in a fixed cell for the elastic constants, 5 runs (7 atoms, 12×12×12 k-mesh, spin-polarised): from 24 s (1 step) to 4.1 min (4 steps) on 16 vCPUs, summing to 9.0 min."]}}